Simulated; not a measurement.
{"material": "amorphous SiO₂/largely crystalline HfO₂ with an oxide layer of 50% Bi and 50% Ge", "family": "dipole layers between amorphous silica and largely crystalline hafnia", "design": {"dopant": "Ge", "codopant": "Bi", "share": 50}, "added_cations_1e14_per_cm2": {"Bi": 3.63, "Ge": 3.63}, "method": "Learned potentials made this structure. NEP89 quenched the two films, and PET-MAD relaxed them, and then, with every mass set to 25 u, melted the middle of the stack at 5000 K, held it at 3200 K for 4.5 ps, cooled it to 1400 K in 9 ps and then to 100 K, and relaxed it. r²SCAN at 500 eV (PAW, Γ point, dipole correction) then relaxed it for up to 12 steps, towards 0.12 eV/Å. Atoms tagged 0 stayed where the potentials put them, and those tagged 2 moved as one body. The undoped stacks' and crystalline oxides' values were calculated beforehand in the DFT code, with the same PAW files. A threshold shift is the vacuum step of a blank, which is the same stack with a layer of HfO₂, less this stack's.", "check_against_measurements": "This method missed its check: for six elements, differences between mean shifts were 0.32 V off, where 0.25 was allowed and predicting no change gives 0.44. That supports a large change's direction, and not its size. The other quantities are unchecked. No measured shift was compared for Bi. No measured shift was compared for Ge.", "limits": "There is no silicon channel, gate metal or fixed charge, and the layer was put at the interface by hand. The potentials have no explicit long-range electrostatics. PET-MAD's energies favour large dipoles more than r²SCAN's do, so it probably exaggerates differences between layers. The slab's free faces can set its gap. The melt's height is fixed by an assumed volume for each oxide, which the added thickness mostly repeats.", "note": "This is one small glass. Its step scatters from glass to glass by 0.6 to 1.2 V, depending on the layer, so only the mean of many is a prediction. A state's shares are as the DFT code divides it among the atoms, and another division would give other shares.", "zero_of_the_shifts": "The blank only adds HfO₂ to HfO₂, which should shift nothing, yet its vacuum step lies 0.26 ± 0.05 V from that of the stack with no layer, for an unknown cause. So the zero of these shifts is unsure by about that much, and those from the blank were mostly more negative than the measured ones.", "threshold_shift_of_all_cells_V": {"mean": -0.493, "standard_error": 0.067, "cells": 128, "mean_from_the_stack_with_no_layer": -0.228}, "r2SCAN": {"vacuum_step_hafnia_less_silica_eV": 1.555, "slab_gap_eV": 1.202, "highest_filled_state_shares": {"O": 0.92, "Si": 0.0, "Hf": 0.07, "Bi": 0.01, "Ge": 0.0}, "lowest_empty_state_shares": {"O": 0.45, "Si": 0.04, "Hf": 0.0, "Bi": 0.51, "Ge": 0.0}, "threshold_shift_V": -2.925, "largest_force_left_eV_per_angstrom": 0.196, "dopants": {"Bi": {"effective_coordination_number": 3.24, "oxygen_bond_angstrom": 2.148, "share_of_its_oxygens_on_Si": 0.46, "share_of_its_oxygens_on_Hf": 0.38}, "Ge": {"effective_coordination_number": 4.05, "oxygen_bond_angstrom": 1.761, "share_of_its_oxygens_on_Si": 0.07, "share_of_its_oxygens_on_Hf": 0.73}}, "Si_O_Si_bridges": 42, "oxygens_on_one_Si": 12, "O_O_bonds": 0}, "structure_from_the_learned_potentials": {"cell_angstrom": [10.5, 10.5, 30.0], "elements": "O O Si O O O O Si Si O O Si O O O Si O O Si Si Si O O Si O O O Si O O Si Si O O O O O Si Si O O O Si Si O O Si O O Si O O O O O O O O O Si O Si Si O O O O Si Si O O Si Hf O O O Hf Hf O O O Hf O Hf O Hf Hf O O Hf Hf O O O O Hf O O O O Hf Hf O Hf Hf O O O O O O O O O Hf Hf Hf Hf O O O O O Hf O O Hf O O O O Hf O O O Hf Hf O O O Hf O O O Bi O O O O Ge O O Bi O O Ge O O Bi Ge O O O Bi O Ge", "tags": "1000101110101100011011011111001100111011010100010001010111100101000010001122121211112122222221222112121221121122111212221221111111121222112212211111111111111111111111", "positions_angstrom": [[1.132, 0.533, 12.862], [0.514, 7.755, 8.281], [7.578, 5.099, 6.32], [5.448, 2.96, 7.674], [0.427, 8.59, 13.685], [6.96, 9.418, 6.102], [1.116, 4.041, 11.394], [5.631, 0.444, 14.714], [2.808, 0.41, 9.829], [1.35, 4.02, 5.735], [1.003, 6.584, 12.106], [0.034, 3.964, 6.72], [1.354, 1.03, 10.316], [9.182, 9.99, 15.479], [3.249, 5.728, 5.965], [6.077, 6.374, 8.573], [7.47, 6.648, 5.746], [9.593, 6.103, 9.719], [1.448, 9.836, 13.891], [3.808, 7.034, 6.73], [6.503, 3.392, 10.751], [7.945, 4.533, 10.834], [5.039, 7.69, 5.901], [7.996, 9.16, 14.841], [3.392, 5.401, 11.933], [7.69, 9.994, 10.634], [7.404, 2.178, 10.08], [8.173, 6.17, 10.519], [6.71, 7.757, 8.006], [0.316, 5.029, 7.911], [7.808, 0.68, 9.55], [4.146, 9.607, 12.448], [4.504, 6.445, 8.103], [2.979, 3.756, 7.806], [8.022, 7.654, 15.458], [3.6, 10.335, 11.091], [6.71, 1.622, 14.743], [4.164, 3.02, 8.631], [0.294, 0.569, 11.516], [6.478, 9.641, 15.241], [4.05, 3.232, 5.483], [1.864, 5.989, 9.794], [5.555, 2.891, 6.067], [0.748, 7.015, 13.635], [9.461, 0.794, 8.914], [3.743, 1.508, 9.039], [9.966, 0.881, 7.384], [4.81, 8.193, 12.044], [0.534, 10.145, 7.071], [2.902, 4.169, 6.215], [2.411, 9.718, 8.811], [6.564, 6.383, 10.107], [6.595, 4.036, 5.555], [1.372, 10.403, 15.354], [0.008, 2.388, 7.107], [10.071, 9.619, 11.314], [8.385, 7.457, 11.471], [4.832, 6.819, 14.828], [2.08, 6.718, 14.492], [0.559, 6.25, 8.922], [9.084, 4.483, 6.154], [8.566, 9.084, 11.693], [1.488, 8.949, 7.725], [5.079, 3.684, 9.921], [8.576, 0.774, 6.574], [6.12, 1.372, 5.892], [6.996, 5.216, 7.855], [7.029, 0.372, 6.828], [1.903, 5.468, 11.368], [2.605, 8.134, 6.839], [6.599, 0.377, 8.453], [6.583, 7.89, 6.382], [10.155, 0.349, 17.023], [2.403, 7.001, 18.824], [6.524, 5.5, 24.509], [1.605, 0.252, 22.703], [1.312, 5.128, 18.357], [2.716, 8.999, 22.985], [8.38, 3.883, 18.608], [9.382, 3.75, 22.505], [0.224, 3.33, 18.59], [9.596, 3.59, 20.397], [6.117, 5.786, 17.346], [4.072, 3.867, 20.37], [4.082, 2.002, 24.474], [1.631, 1.864, 19.281], [0.129, 0.249, 24.091], [4.135, 0.253, 22.509], [9.33, 2.002, 24.465], [2.719, 2.002, 22.994], [7.966, 5.499, 22.982], [9.329, 5.505, 24.461], [6.525, 8.995, 24.51], [10.263, 0.805, 19.116], [1.273, 2.0, 24.517], [5.38, 0.246, 24.094], [4.132, 3.749, 22.51], [2.822, 5.455, 20.927], [3.037, 9.072, 20.911], [6.851, 3.747, 22.703], [3.79, 7.222, 20.392], [5.379, 7.247, 24.088], [8.532, 9.932, 18.142], [5.38, 3.748, 24.095], [7.968, 1.999, 22.987], [8.101, 5.347, 20.846], [1.215, 9.549, 17.694], [1.602, 3.75, 22.704], [3.373, 0.456, 18.728], [5.693, 3.454, 19.373], [9.379, 7.249, 22.498], [6.852, 0.248, 22.7], [6.415, 0.191, 19.616], [0.021, 5.548, 19.845], [2.861, 0.089, 16.787], [0.127, 3.75, 24.093], [9.352, 6.3, 16.059], [2.716, 5.502, 22.988], [1.272, 5.502, 24.511], [9.384, 0.254, 22.503], [5.063, 8.556, 19.562], [4.13, 7.247, 22.504], [6.524, 1.996, 24.514], [4.479, 10.49, 20.304], [5.222, 5.808, 20.2], [8.23, 2.09, 20.845], [8.513, 0.243, 20.055], [0.633, 2.475, 20.88], [9.265, 2.051, 16.413], [0.223, 7.018, 17.427], [0.176, 8.367, 19.998], [0.127, 7.249, 24.085], [8.174, 8.916, 20.883], [1.599, 7.25, 22.693], [4.082, 8.998, 24.46], [7.966, 8.998, 22.98], [6.783, 5.092, 19.141], [3.322, 1.936, 20.778], [6.85, 7.249, 22.692], [1.274, 8.996, 24.51], [9.162, 7.146, 20.376], [9.331, 9.0, 24.455], [4.08, 5.502, 24.465], [1.489, 1.51, 17.236], [7.471, 3.367, 14.148], [2.701, 3.728, 18.86], [8.312, 4.608, 16.075], [0.241, 4.723, 16.647], [8.078, 9.285, 13.195], [9.436, 3.562, 17.19], [2.928, 9.286, 13.48], [6.175, 3.328, 12.285], [10.044, 3.284, 10.266], [4.384, 0.718, 15.677], [7.873, 7.064, 18.798], [1.052, 8.115, 18.559], [5.157, 0.128, 13.174], [3.452, 5.595, 16.555], [6.68, 8.8, 18.068], [3.248, 7.153, 15.678], [9.693, 1.76, 11.606], [10.031, 6.18, 14.233], [3.417, 8.592, 16.526], [5.138, 6.244, 12.689], [5.646, 4.303, 14.761], [5.167, 5.379, 16.012]]}, "structure_after_r2SCAN": {"cell_angstrom": [10.5, 10.5, 30.0], "elements": "O O Si O O O O Si Si O O Si O O O Si O O Si Si Si O O Si O O O Si O O Si Si O O O O O Si Si O O O Si Si O O Si O O Si O O O O O O O O O Si O Si Si O O O O Si Si O O Si Hf O O O Hf Hf O O O Hf O Hf O Hf Hf O O Hf Hf O O O O Hf O O O O Hf Hf O Hf Hf O O O O O O O O O Hf Hf Hf Hf O O O O O Hf O O Hf O O O O Hf O O O Hf Hf O O O Hf O O O Bi O O O O Ge O O Bi O O Ge O O Bi Ge O O O Bi O Ge", "tags": "1000101110101100011011011111001100111011010100010001010111100101000010001122121211112122222221222112121221121122111212221221111111121222112212211111111111111111111111", "positions_angstrom": [[1.019, 0.462, 12.943], [0.514, 7.755, 8.281], [7.578, 5.099, 6.32], [5.448, 2.96, 7.674], [0.254, 8.48, 13.734], [6.96, 9.418, 6.102], [1.161, 4.005, 11.389], [5.335, 0.293, 15.008], [2.849, 0.384, 9.863], [1.35, 4.02, 5.735], [0.884, 6.477, 12.205], [0.034, 3.964, 6.72], [1.399, 0.973, 10.383], [8.977, 9.744, 15.698], [3.249, 5.728, 5.965], [6.077, 6.374, 8.573], [7.47, 6.648, 5.746], [9.569, 6.112, 9.704], [1.376, 9.668, 13.857], [3.808, 7.034, 6.73], [6.501, 3.38, 10.775], [7.939, 4.545, 10.868], [5.039, 7.69, 5.901], [7.837, 9.014, 14.869], [3.378, 5.499, 11.986], [7.678, 10.025, 10.66], [7.421, 2.211, 10.032], [8.163, 6.182, 10.544], [6.71, 7.757, 8.006], [0.316, 5.029, 7.911], [7.808, 0.69, 9.565], [4.087, 9.557, 12.493], [4.504, 6.445, 8.103], [2.979, 3.756, 7.806], [7.824, 7.427, 15.212], [3.726, 10.304, 11.059], [6.175, 1.653, 15.152], [4.164, 3.02, 8.631], [0.289, 0.538, 11.546], [6.335, 9.523, 15.225], [4.05, 3.232, 5.483], [1.823, 6.012, 9.85], [5.555, 2.891, 6.067], [0.625, 6.905, 13.748], [9.461, 0.794, 8.914], [3.743, 1.508, 9.039], [9.966, 0.881, 7.384], [4.977, 8.247, 12.187], [0.534, 10.145, 7.071], [2.902, 4.169, 6.215], [2.411, 9.718, 8.811], [6.565, 6.379, 10.096], [6.595, 4.036, 5.555], [1.518, 10.195, 15.308], [0.008, 2.388, 7.107], [10.038, 9.607, 11.295], [8.362, 7.476, 11.485], [4.68, 6.781, 15.003], [1.97, 6.679, 14.597], [0.559, 6.25, 8.922], [9.084, 4.483, 6.154], [8.538, 9.102, 11.743], [1.488, 8.949, 7.725], [5.085, 3.691, 9.907], [8.576, 0.774, 6.574], [6.12, 1.372, 5.892], [6.996, 5.216, 7.855], [7.029, 0.372, 6.828], [1.886, 5.478, 11.44], [2.605, 8.134, 6.839], [6.599, 0.377, 8.453], [6.583, 7.89, 6.382], [9.646, 0.166, 17.371], [1.85, 6.782, 18.983], [6.024, 5.311, 24.78], [1.105, 0.063, 22.974], [0.81, 4.899, 18.711], [2.216, 8.81, 23.256], [7.929, 3.806, 18.777], [8.881, 3.561, 22.776], [-0.277, 3.082, 18.836], [9.104, 3.4, 20.666], [5.948, 5.545, 17.464], [3.601, 3.69, 20.635], [3.581, 1.813, 24.745], [1.176, 1.65, 19.536], [-0.371, 0.06, 24.362], [3.635, 0.064, 22.78], [8.83, 1.812, 24.736], [2.218, 1.813, 23.265], [7.466, 5.31, 23.253], [8.828, 5.316, 24.732], [6.025, 8.806, 24.781], [9.877, 0.515, 19.435], [0.772, 1.811, 24.788], [4.88, 0.057, 24.365], [3.632, 3.56, 22.781], [2.293, 5.26, 21.166], [2.494, 8.887, 21.178], [6.351, 3.558, 22.974], [3.224, 7.038, 20.647], [4.879, 7.058, 24.359], [8.014, 9.829, 18.408], [4.879, 3.559, 24.366], [7.467, 1.81, 23.258], [7.589, 5.157, 21.093], [0.715, 9.234, 17.656], [1.102, 3.561, 22.975], [2.847, 0.207, 19.023], [5.248, 3.291, 19.675], [8.879, 7.06, 22.769], [6.352, 0.059, 22.971], [5.927, -0.082, 19.918], [-0.485, 5.337, 20.151], [2.48, -0.188, 17.043], [-0.373, 3.561, 24.364], [9.038, 6.085, 16.08], [2.216, 5.312, 23.259], [0.771, 5.313, 24.782], [8.883, 0.064, 22.774], [4.497, 8.37, 19.828], [3.63, 7.058, 22.775], [6.024, 1.807, 24.785], [3.946, 10.287, 20.623], [4.653, 5.645, 20.336], [7.76, 1.894, 21.075], [8.074, 0.043, 20.359], [0.17, 2.311, 21.115], [8.811, 1.868, 16.66], [-0.479, 6.824, 17.66], [-0.361, 8.177, 20.119], [-0.373, 7.06, 24.356], [7.719, 8.746, 21.179], [1.098, 7.061, 22.964], [3.582, 8.808, 24.731], [7.466, 8.809, 23.251], [6.305, 4.951, 19.401], [2.853, 1.742, 21.027], [6.35, 7.06, 22.963], [0.773, 8.807, 24.781], [8.651, 6.976, 20.656], [8.831, 8.811, 24.726], [3.58, 5.313, 24.736], [1.014, 1.202, 17.46], [7.294, 3.097, 14.33], [2.22, 3.522, 19.118], [8.004, 4.377, 16.092], [-0.146, 4.528, 16.906], [8.051, 9.353, 13.236], [9.01, 3.397, 17.414], [2.712, 9.021, 13.173], [6.175, 3.214, 12.287], [10.041, 3.306, 10.324], [4.188, 0.307, 16.122], [7.243, 6.991, 19.203], [0.495, 7.894, 18.673], [4.778, 0.15, 13.46], [3.327, 5.345, 16.59], [6.115, 8.721, 18.406], [3.073, 6.965, 15.884], [9.696, 1.745, 11.591], [9.977, 5.988, 14.365], [3.117, 8.31, 16.885], [5.124, 6.269, 12.898], [5.573, 4.366, 14.668], [5.044, 5.233, 16.074]]}, "run_times": ["melt and quench of 2 cells with the learned potential PET-MAD, 64 runs (166 atoms): 2,166 to 7,622 s each on 4 vCPUs (AMD EPYC, Intel Xeon).", "r²SCAN relaxation, 128 runs (166 atoms): 136 to 1,329 s each on 16 vCPUs (AMD EPYC, Intel Xeon).", "HSE06 single point, 4 runs (166 atoms): 404 to 640 s each on 16 vCPUs (AMD EPYC, Intel Xeon)."]}